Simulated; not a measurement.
{"formula": "BaSiO3", "space_group": "P2_12_12_1", "property": "point defect", "of": {"defect": "interstitial Si"}, "method": {"name": "r²SCAN supercell at one k-point, searched from several starting structures in PBEsol, corrected for its size, and set against HSE06's band edges", "program": "VASP 6.6.1, with our DFT code for the band edges and the permittivity, and pydefect 0.10.1 for the correction"}, "notes": ["Charges from +4 to 0 were calculated, in a supercell of 80 atoms whose images lie 10.8 Å apart. There, at one mean-value k-point, away from Γ, VASP relaxed 35 defect structures with PBEsol, and then, with r²SCAN, the best at each charge that the defect held. A relaxation stops, often at its first step in the second functional, once it is predicted to gain under 4 meV more in the first or 8 meV in the second, and that gain is counted. One that runs out of steps may have up to 50 meV left. The size correction (after Kumagai and Oba) uses a static permittivity of 10.3 to 16.2 by axis.", "Each charge's spin was chosen at a k-point that splits degenerate levels, and in PBEsol unless another came close there, so a higher one may be the true one. Only its likeliest places were calculated, so a lower one may have been missed. Only the nearest neighbours are listed, so longer bonds may be left out.", "The remaining notes are on the crystal's structure and ground state.", "A real form can lie above another if it is made at high pressure or temperature. DFT can also misrank two forms, as r²SCAN puts rutile above anatase, and hcp Co above bcc.", "The gap in r²SCAN is typically 20 to 30% too narrow, by our tests."], "caution": "Some of these results are doubtful; see the notes after them.", "structure": {"cell": {"a": 4.589, "b": 5.618, "c": 12.475}, "sites": [["Ba", "4a", 0.229, 0.1867, 0.1426], ["Si", "4a", 0.1759, 0.8004, 0.9266], ["O", "4a", 0.1771, 0.2794, 0.5434], ["O", "4a", 0.2408, 0.0762, 0.904], ["O", "4a", 0.2436, 0.6141, 0.8329]], "relaxed_in": "r²SCAN", "starting_structure": "a calculated one from the Materials Project"}, "values": {"stable_charges": null, "transition_levels": null, "formation_energy_with_fermi_level_at_valence_band_top_eV": null, "formation_energy_with_fermi_level_in_mid_gap_eV": null}, "ground_state": {"method": "r²SCAN", "program": "our DFT code", "energy_above_hull_meV_per_atom": 15, "magnetic_order": "none"}, "notes_on_the_results": {"notes": ["The band edges are HSE06's, by our DFT code, 6.4 eV apart. Aligned by the mean electrostatic potential, HSE06's valence-band top lies 0.80 eV below r²SCAN's, and its conduction-band bottom 0.27 eV above r²SCAN's, whose gap is 5.31 eV with the supercell's settings. Unless it is said below, a deep level stays put while those edges move, so its depth changes by that edge's shift.", "The defect's levels aren't settled, since at a charge of +4 and +3 the whole cell rearranged. Started from the same rearrangement, the perfect supercell gains nothing that matters in PBEsol, so the rearrangement is the defect's own, and reaches too far for this cell.", "The study goes on without counting those runs of the defect, so none of the numbers below is settled. As the Fermi level rises through the gap, the defect's charge goes from +4 to +2, then +1, then 0. (+4/+2) lies 3.10 eV above the valence-band top and 3.28 eV below the conduction-band bottom. It takes more than one electron at once (negative U), and there the charge +3 lies 0.98 eV higher. (+2/+1) lies 3.90 eV above the valence-band top and 2.48 eV below the conduction-band bottom. (+1/0) lies 4.53 eV above the valence-band top and 1.85 eV below the conduction-band bottom.", "At a charge of +2, it has 3 O at 1.71 to 1.77 Å, and one O atom has moved 0.9 Å towards it. At a charge of +1, with one unpaired electron and 49% of the atoms' spin on one Si, it has 2 O at 1.74 Å, and 6 O atoms have moved 0.6 to 0.7 Å off their sites. At a charge of +4, it has 4 O at 1.62 to 1.64 Å, and 4 O atoms have moved 1.0 to 1.3 Å off their sites. At a charge of 0, it has 2 O at 1.81 Å, and 3 O atoms have moved 0.7 to 0.8 Å away from it.", "Formation energy, not settled: 2.15 eV with the Fermi level in mid-gap (−10.43 eV at the valence-band top and 4.20 eV at the conduction-band bottom), under the conditions of growth that favour the defect most, with a chemical potential, counted from the element at 0 K, of 0.00 eV for Si, in equilibrium with elemental Si. Under the conditions that favour it least, it costs 7.23 eV more. Where the energy is below zero, the defect would form until it had moved the Fermi level.", "At a charge of +1 the defect can capture a hole from the valence-band top, which frees 3.90 eV. Its luminescence isn't settled, since its levels aren't, so these numbers are only for information. The atoms then rearrange, by 34.0 amu^½ Å in mass-weighted distance, and give 2.02 eV to phonons, so the emission peaks at 1.88 eV. Of that relaxation, 0.52 eV is the correction for the cell's size, mostly for the ions' polarisation beyond it. The motion and its forces are only those within the cell. An atom moves by 1.5 Å or more, so that distance is too long if a like site lies nearer. By the forces that set off that motion, the phonons' mean energy is 46 meV, and so the Huang–Rhys factor is 44. That makes the band 0.72 eV wide at half its height in the cold, and 0.85 eV at 300 K. The two states' parabolas cross 0.44 eV up, which is the classical barrier to capture without light. Any error in HSE06's gap passes into these energies.", "At a charge of +4, +3, +2 and 0 at least one starting structure didn't settle, or rearranged the whole cell, and is left out. No run was made at a negative charge, since the search stops where PBEsol shows no level of the defect's own for more electrons, so such a state isn't ruled out.", "These further numbers aren't settled. States at a charge of +4 and +3 aren't counted, since the whole cell rearranged. If they are counted, then by r²SCAN's own states, at +4, +3, +2, +1 and 0, (+4/+2) lies 3.18 eV below the conduction-band bottom, and the uncounted state at a charge of +3 misses being stable by 0.79 eV. The formation energy in mid-gap is then 2.14 eV, under the conditions of growth that favour the defect most.", "The remaining notes are on the crystal's structure and ground state.", "The crystal lies 15 meV per atom above another structure of this formula, one from the Materials Project in space group C2/c."], "on_the_method": {"known_error": "This sort of defect wasn't checked systematically, but donors' levels deeper than 0.1 eV were 0.4 eV from measured ones on average, and anion vacancies' 0.6 eV; formation energies were 0.5 eV off for Schottky and Frenkel pairs, nearly all in halides, and a like calculation of neutral oxygen vacancies was 0.8 eV off."}}, "run_times": {"this_property": ["Our DFT code, r²SCAN single point (20 atoms, 32 k-points): 8 s on 4 vCPUs (AMD EPYC 9R45).", "Our DFT code, HSE06 single point with band energies (20 atoms, 18 k-points, bands at 7 k-points): 71 s on 16 vCPUs (AMD EPYC 9R45).", "Our DFT code, r²SCAN single point with band energies (20 atoms, 64 k-points, bands at 4 k-points): 16 s on 4 vCPUs (Intel Xeon 6975P-C).", "Our DFT code, r²SCAN DFPT Γ-point phonons, permittivity and Born charges with their ground state (20 atoms, 32 k-points, further k-points of its own for the field's response): 47 s on 16 vCPUs (AMD EPYC).", "pydefect, finite-size charge corrections, 34 runs: 2 to 3 s each on 4 vCPUs (Intel Xeon), summing to 70 s.", "Its runs, timed or not, include those on the perfect crystal, and any on an element, but not those behind its hull of competing phases."]}}